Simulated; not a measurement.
{"formula": "Y3Pd2Zn9", "space_group": "Immm", "property": "electric field gradients and quadrupole couplings", "method": {"name": "r²SCAN", "program": "our DFT code", "known_error": "In our tests on 74 crystals, 83 quadrupole couplings of various elements lay typically 10% from the measured ones, and within 25% four times in five, though small ones can be far off."}, "notes": ["The gradients are for atoms at rest. Vzz is the tensor's principal value of largest size. A coupling is the size of eQVzz/h, for the isotope's tabulated quadrupole moment Q (Stone, IAEA, INDC(NDS)-0833, 2021). A site's number counts its element's sites in the structure's order.", "The gradient at Pd is what is left of large parts that cancel. In our repeats of gradients over 0.3 × 10²¹ V/m² that passed our other checks, our DFT code's and VASP's sizes differed by over a quarter at 3 of 36 sites of Pd and 12 of 55 of Pt."], "caution": "Some of these results are doubtful; see the notes after them.", "structure": {"cell": {"a": 4.284, "b": 8.79, "c": 12.952}, "sites": [["Y", "2a", 0, 0, 0], ["Y", "4i", 0, 0, 0.3034], ["Pd", "4h", 0, 0.1945, 0.5], ["Zn", "2d", 0.5, 0, 0.5], ["Zn", "8l", 0, 0.2811, 0.1305], ["Zn", "8l", 0, 0.3582, 0.3331]], "relaxed_in": "r²SCAN", "starting_structure": "a calculated one from the Alexandria database"}, "values": {"sites": {"Y1": {"Vzz_1e21_V_per_m2": -4.96, "asymmetry": 0.9}, "Y2": {"Vzz_1e21_V_per_m2": 3.47, "asymmetry": 0.59}, "Pd": {"Vzz_1e21_V_per_m2": 6.07, "asymmetry": 0.82, "isotope": "105Pd", "quadrupole_coupling_size_MHz": 96.8, "highest_NQR_line_MHz": 26.4}, "Zn1": {"Vzz_1e21_V_per_m2": -1.33, "asymmetry": 0.99, "isotope": "67Zn", "quadrupole_coupling_size_MHz": 3.92, "highest_NQR_line_MHz": 1.04}, "Zn2": {"Vzz_1e21_V_per_m2": -3.92, "asymmetry": 0.88, "Vzz_axis": "along a", "isotope": "67Zn", "quadrupole_coupling_size_MHz": 11.6, "highest_NQR_line_MHz": 3.12}, "Zn3": {"Vzz_1e21_V_per_m2": -3.79, "asymmetry": 0.8, "Vzz_axis": "at 40° to its shortest bond (to Zn)", "isotope": "67Zn", "quadrupole_coupling_size_MHz": 11.2, "highest_NQR_line_MHz": 3.05}}}, "ground_state": {"method": "r²SCAN", "program": "our DFT code", "energy_above_hull_meV_per_atom": 12, "magnetic_order": "none"}, "notes_on_the_results": {"notes": ["At Zn1, a coarser mesh of k-points changes the gradient by 7%.", "At Y1, Y2 and Pd, a coarser mesh of k-points may change the gradient by up to a quarter, or by 0.04 × 10²¹ V/m² where it is small.", "Where the asymmetry is near 1, Vzz's sign and axis say little."]}, "run_times": {"this_property": ["Our DFT code, r²SCAN single point with electric field gradients, 2 runs (14 atoms): 13 s (400 k-points) and 21 s (768 k-points) on 16 vCPUs (AMD EPYC)."]}}